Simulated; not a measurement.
{"step": "C2H5* → C2H4* + H*", "covered_by": "Si*, 18 in the cell, or 15.6 a nm²", "face": "NiSi₂(111)", "about": "Part of a network of reactions for the thermal atomic layer deposition of NiSi2 on itself. The slab was cut from the crystal at rev-vdW-DF2's lattice (a = 5.437 Å), and is 10.9 Å thick, with its lowest 50% of atoms held and Si outermost. In rev-vdW-DF2 it had the lowest surface energy of 18 endings of 9 low-index faces that aren't polar, each in its smallest cell, at chemical potentials midway between those of the film's equilibria with its two neighbouring solids. In rev-vdW-DF2's tests of this slab with Cl, CO and an adatom, a finer k-mesh than the energies' moved an energy of adsorption by up to 0.02 eV (2.5%), a wider cell (where the site was the same) by 0.009 eV (1.1%), and more held layers by 0.01 eV (1.2%), where the percentages are of those energies' mean size.", "method": "Plane-wave PAW DFT in our DFT code. rev-vdW-DF2 made the structures and vibrations, from starts that learned potentials proposed, and r²SCAN+rVV10, optB88-vdW and RPBE are single points on those structures. optB88-vdW is close kin to rev-vdW-DF2, so their agreement shows little. RPBE has no dispersion, so it binds large fragments too weakly, to the slab and to each other. A star marks what is adsorbed. Energies are electronic, with no zero-point energy unless they say so. PET-MAD ran with D3 dispersion. The slab is Ni36Si72, with its lowest 54 atoms held, in a cell of 1.15 nm² by 30 Å, with a dipole correction. Its k-mesh is 2×2 shifted for structures and 3×3 shifted for energies, which are extrapolated from a Gaussian smearing of 0.2 eV. Each energy had a search for lower electronic states. rev-vdW-DF2's also tested for a magnet, and the other methods have spin only where it found one. In a bond or a structure the slab's atoms are marked (s) and the layer's (l), and z is from the slab's highest atom under the layer alone. Atoms count as bonded within 1.22 times the sum of their covalent radii plus 0.1 Å, and hollows of different stacking aren't told apart. Wavenumbers are with the slab held still, so by the reduced mass the stretch of a bond to one of its atoms is too low, by up to about half where that atom is much the lighter. The layer is held still too, so the stretch of a heavy atom's bond to one of its light atoms can be several times too low. The layer serves as the surface. Its atoms stay near their places in the lowest arrangement found in which all touch the slab, and none of the slab's moves by over about 1.8 Å. Each energy is taken against that layer alone. Whatever the equation names is added to the whole layer. Whether such a layer would form, or last at a process's temperature, isn't tested here. Each reactant and product is at its lowest found, in a cell of its own with the whole layer.", "the_layer_alone_in_rev-vdW-DF2": {"copies_by_their_bonds": {"Si to 1 Ni and 3 Si": 9, "Si to 1 Si": 9}, "contacts_of_bonding_length_between_copies": {"Si–Si": 27}}, "search": "The learned potential PET-MAD began 18 scans and 40 guesses with the bonds half made, and refined the lowest. DFT tried 1 of its lowest paths, and a lower one may exist. Moves between sites are taken to be faster than the step.", "known_errors": ["Against 15 barriers of small molecules on Ru, Rh, Ir and NiAl, derived from measurements (three are those of functionals that match molecular beams, one of them RPBE), the mean absolute error was 0.41 eV (46% of the mean size) in rev-vdW-DF2, 0.50 (55%) in r²SCAN+rVV10, 0.35 (39%) in optB88-vdW and 0.16 (18%) in RPBE. On average rev-vdW-DF2 put the 7 from the gas 0.56 eV (77%) too low, the 5 splittings on the surface 0.29 eV (31%) too low and the 3 recombinations 0.28 eV (22%) too high. In rev-vdW-DF2, 29 differences between them of over 0.2 eV (0.87 on average) were 58% off, and 86% had the right sign. So rev-vdW-DF2 missed our pass mark (0.2 eV and 25%, with differences under 50% off and 85% right in sign). RPBE met it. Trends between faces are barely tested. No measured case had a halogen, a precursor or a large ligand, or was on Mo or a silicide.", "That check is of clean faces. Among spectators only two values were checked, water's binding among O on Ru and CO's barrier to burning among O on Rh (with 0.44 of a layer, against the measured 0.5), and the mean absolute error was 0.18 eV (20% of the mean size) in rev-vdW-DF2, 0.33 (37%) in r²SCAN+rVV10, 0.18 (21%) in optB88-vdW and 0.27 (30%) in RPBE. These are too few for a pass.", "A lower arrangement may exist. A fragment that is no step's reactant has seldom had such a start.", "Of 161 random states and tops on covered faces, a search twice as long from another seed found one lower by over 0.1 eV for 29 (18%), by 1.12 eV at most, and only a higher one for 25. It found one for 1 of the 2 that had none.", "In 14 random cases with no spin in the narrower cells, VASP's r²SCAN+rVV10 gave the saddles' heights over their two ends within 0.008 eV of this program's on average (1.0% of their mean size), and 0.04 eV at worst."], "outcome": "The top is a saddle that was converged on DFT's forces, with a negative curvature along its mode. DFT relaxations from its two sides gave the structures before and after it. Those could stop at 0.05 eV/Å, so either may be a shelf and no true minimum.", "top_above_the_reactants_eV": {"covered": {"rev-vdW-DF2": 2.4, "r²SCAN+rVV10": 2.7, "optB88-vdW": 2.48, "RPBE": 2.58, "range": "0.30 eV, 12% of their mean size (0.30 eV without RPBE)"}, "clean": {"rev-vdW-DF2": 1.76, "r²SCAN+rVV10": 1.9, "optB88-vdW": 1.75, "RPBE": 1.77}}, "top_above_the_products_eV": {"covered": {"rev-vdW-DF2": 1.5, "r²SCAN+rVV10": 1.77, "optB88-vdW": 1.56, "RPBE": 1.57, "range": "0.27 eV, 17% of their mean size (0.27 eV without RPBE)"}, "clean": {"rev-vdW-DF2": 1.19, "r²SCAN+rVV10": 1.37, "optB88-vdW": 1.21, "RPBE": 1.12}}, "reaction_energy_eV": {"covered": {"rev-vdW-DF2": 0.89, "r²SCAN+rVV10": 0.94, "optB88-vdW": 0.92, "RPBE": 1.01, "range": "0.12 eV, 13% of their mean size (0.05 eV without RPBE)", "signs": "agree"}, "clean": {"rev-vdW-DF2": 0.57, "r²SCAN+rVV10": 0.53, "optB88-vdW": 0.54, "RPBE": 0.65}}, "rise_of_the_top_from_the_clean_face_eV": {"rev-vdW-DF2": 0.32, "r²SCAN+rVV10": 0.48, "optB88-vdW": 0.21, "RPBE": 0.42, "range": "0.27 eV, 76% of their mean size (0.27 eV without RPBE)", "signs": "agree"}, "rates": {"about": "By transition-state theory, at kT/h over the highest in free energy of the top and the two sides, with no tunnelling, diffusion or count of equivalent paths. Where two fragments meet, a constant is per site, and is to be multiplied by both coverages. The adsorbate's atoms vibrate harmonically on a rigid slab, with imaginary modes and those under 50 cm⁻¹ raised to that, which understates the entropy of what is loosely bound. They leave out the layer's own vibrations and the entropy of its arrangements.", "°C": [200, 300, 400], "forward": {"rev-vdW-DF2_zero_point_change_to_the_top_eV": -0.19, "rev-vdW-DF2_prefactor_over_the_top_at_300_°C_per_s": "3.8e+12", "log10_rate_constant_per_s": {"rev-vdW-DF2": [-11.0, -6.8, -3.9], "r²SCAN+rVV10": [-14.3, -9.5, -6.2], "optB88-vdW": [-11.9, -7.5, -4.5], "RPBE": [-13.0, -8.5, -5.3], "range": [3.3, 2.7, 2.3], "range_without_RPBE": [3.3, 2.7, 2.3]}}, "backward": {"rev-vdW-DF2_zero_point_change_to_the_top_eV": -0.07, "rev-vdW-DF2_prefactor_over_the_top_at_300_°C_per_s": "1.9e+13", "log10_rate_constant_per_s": {"rev-vdW-DF2": [-2.1, 0.6, 2.6], "r²SCAN+rVV10": [-4.9, -1.7, 0.6], "optB88-vdW": [-2.7, 0.1, 2.1], "RPBE": [-2.9, 0.0, 2.1], "range": [2.8, 2.3, 2.0], "range_without_RPBE": [2.8, 2.3, 2.0]}}}, "in_rev-vdW-DF2": {"apart": {"C2H5*": "C to 1 Si", "C2H4*": "C to 1 Si (×2)", "H*": "H to 1 Si"}, "along_the_path": {"before": {"eV_against_the_top_on_the_structures_mesh": -1.8, "parting_C4–H7_Å": 1.1, "bonded": "C to 1 Si"}, "top": {"eV_against_the_top_on_the_structures_mesh": 0.0, "parting_C4–H7_Å": 1.85, "bonded": "C to 1 Si; H to 1 Si"}, "after": {"eV_against_the_top_on_the_structures_mesh": -0.45, "parting_C4–H7_Å": 4.58, "bonded": "H to 1 Si"}}, "at_the_top": {"bonds_to_the_slab_Å": {"C1–Si(l)": [2.12], "H7–Si(l)": [1.58]}, "own_bonds_Å": {"C1–H2": 1.1, "C1–H3": 1.1, "C1–C4": 1.42, "C4–H5": 1.09, "C4–H6": 1.09}, "bader_charge_e": -0.74, "bader_charges_e": {"C1": -0.37, "H2": 0.04, "H3": 0.04, "C4": -0.06, "H5": 0.05, "H6": 0.05, "H7": -0.48}, "work_function_eV": {"the_layer_alone": 4.77, "with_it": 4.24}, "wavenumbers_cm-1": "510i 65 122 144 341 375 448 692 794 842 911 933 1142 1214 1391 1442 1544 2948 3022 3050 3147", "structure_Å": "C1 0.00 0.00 4.67; H2 -0.48 0.98 4.83; H3 -0.71 -0.84 4.74; C4 1.23 -0.20 5.34; H5 1.53 -1.20 5.65; H6 1.75 0.64 5.80; H7 2.71 -0.27 4.23; Si(l) 0.02 0.07 2.56; Si(l) 3.50 -0.10 2.88"}}, "doubts": ["Some of these results are doubtful; see the notes after them."], "notes_on_the_results": {"doubts": ["C2H5* moves an atom of the slab or the layer by 1.42 Å, so it doesn't simply lie on the face as that was cut.", "C2H4* moves an atom of the slab or the layer by 1.37 Å, so it doesn't simply lie on the face as that was cut.", "The top moves distant atoms of the slab or the layer by up to 0.44 Å, so its energy may include a change of the face itself."]}, "run_times": ["a search for a fragment's layers with the learned potential PET-MAD (129 atoms): 3,088 s on 16 vCPUs (AMD EPYC).", "anneals by molecular dynamics, and relaxations with a learned potential, and not DFT (126 atoms): 99 s on one shared H100.", "relaxations with a learned potential, and not DFT (126 atoms): 1 s on one shared H100.", "rev-vdW-DF2 relaxation of a slab in our DFT code, 2 runs (126 atoms): 89 to 116 s each on 16 vCPUs (AMD EPYC).", "rev-vdW-DF2 single point on a slab in our DFT code, with a search for lower electronic states, 4 runs (126 to 133 atoms): 62 to 551 s each on 16 vCPUs (AMD EPYC, Intel Xeon).", "a search for a fragment's poses with the learned potential PET-MAD (133 atoms): 327 s on 16 vCPUs (AMD EPYC).", "a search for a step's saddles with the learned potential PET-MAD (133 atoms): 4,041 s on 16 vCPUs (Intel Xeon).", "rev-vdW-DF2 search for a saddle and its ends in our DFT code, with the learned potential PET-MAD choosing the steps (133 atoms): 884 s on 16 vCPUs (AMD EPYC).", "r²SCAN+rVV10 single point on a slab in our DFT code, with a search for lower electronic states, 2 runs (126 to 133 atoms): 294 to 443 s each on 16 vCPUs (Intel Xeon).", "optB88-vdW single point on a slab in our DFT code, with a search for lower electronic states, 2 runs (126 to 133 atoms): 84 to 143 s each on 16 vCPUs (Intel Xeon).", "RPBE single point on a slab in our DFT code, with a search for lower electronic states, 2 runs (126 to 133 atoms): 52 to 53 s each on 16 vCPUs (AMD EPYC).", "rev-vdW-DF2 force constants of an adsorbate by finite differences in our DFT code, 2 runs (133 atoms): 478 to 500 s each on 16 vCPUs (AMD EPYC)."]}